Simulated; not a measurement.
{"formula": "CaMg11Ag", "space_group": "C2/m", "property": "plasma frequency and Fermi velocity", "method": {"name": "r²SCAN", "program": "The DFT code and BoltzTraP2 26.3.1", "known_error": "In our tests on 28 metals, its plasma frequencies missed the measured ones by 13% in the median and were mostly too high, most of all in the magnets Fe and FeSn, at 1.7 and 2.6 times the measured."}, "notes": ["BoltzTraP2 interpolated the bands from 4365 irreducible k-points. The sums over the Fermi surface are at 300 K, without spin–orbit coupling. The plasma frequency is Drude's, unscreened. All electrons are taken to have one mean free path λ, which isn't calculated. Correlations that make electrons heavier are left out."], "values": {"plasma_frequency_eV": 5.14, "rms_fermi_velocity_1e5_m_per_s": 7.21, "resistivity_times_mean_free_path_1e-16_ohm_m2": 14.4, "lowest_plasma_frequency_eV": 5.02, "highest_plasma_frequency_eV": 5.38, "resistivity_times_mean_free_path_along_best_axis_1e-16_ohm_m2": 13.8, "resistivity_times_mean_free_path_along_worst_axis_1e-16_ohm_m2": 14.8}, "structure": {"cell": {"a": 5.768, "b": 14.526, "c": 7.745, "beta": 110.81}, "sites": [["Ca", "2a", 0, 0, 0], ["Mg", "2c", 0, 0, 0.5], ["Mg", "4e", 0.25, 0.25, 0], ["Mg", "8j", 0.1, 0.3948, 0.2191], ["Mg", "8j", 0.1807, 0.173, 0.3573], ["Ag", "2d", 0, 0.5, 0.5]], "relaxed_in": "r²SCAN", "starting_structure": "a calculated one from the Alexandria database"}, "ground_state": {"method": "r²SCAN", "program": "dft", "energy_above_hull_meV_per_atom": 14, "magnetic_order": "none"}, "notes_on_the_results": {"notes": ["The plasma frequency is 5.38 eV at 16° from a, 5.03 at 16° from the normal to the ab plane and 5.02 along b, with a root mean square of 5.14. On their own k-mesh, these sums have 0.45 states per eV and atom at the Fermi level.", "The resistivity times λ is 13.8 × 10⁻¹⁶ Ω m² at 5° from [10−1], 14.7 along b and 14.8 at 12° from [101], with a harmonic mean of 14.4."]}, "run_times": {"this_property": ["r²SCAN single point with band energies, 11 runs (13 atoms, 192 k-points): from 15 s (bands at 94 k-points) to 59 s (bands at 1,525 k-points) on 16 vCPUs (AMD EPYC), summing to 5.8 min.", "BoltzTraP2, band interpolation and Boltzmann transport, 4 runs (13 atoms, 8 bands): from 5 s (94 irreducible k-points) to 21 s (1,525 irreducible k-points) on 4 vCPUs (AMD EPYC), summing to 47 s.", "BoltzTraP2, band interpolation and Boltzmann transport (13 atoms, 8 bands, 4,365 irreducible k-points): 46 s on 32 vCPUs (AMD EPYC).", "Together these used 2.0 vCPU-hours."]}}